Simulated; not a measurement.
{"formula": "YAuGe", "space_group": "P6_3mc", "property": "sound speeds, the Debye temperature, and rough estimates of the thermal conductivity", "method": {"name": "Christoffel's equation for sound, starting from the crystal as relaxed in r²SCAN", "program": "VASP 6.6.1", "run_in": "r²SCAN", "by_quantity": ["Debye temperature, longitudinal speed of sound, transverse speed of sound: r²SCAN, from the elastic constants"], "in_general": "The elastic constants, from strained cells in the ground state's own method, give the speeds and the Debye temperature. Cahill's model gives the conductivity of a glass, and Slack's formula a rough one for the crystal, with no scattering calculated and the anharmonicity guessed from Poisson's ratio. In our test on 51 measured crystals, with r²SCAN's elastic constants, Slack's was typically off by a factor of 2.6, either way. The ground state's own program gives the stresses. Our own scripts fit the elastic constants to them, and apply the published formulas."}, "values": {"longitudinal_sound_speed_of_a_polycrystal_in_km/s": 4.19, "shear_sound_speed_of_a_polycrystal_in_km/s": 2.28, "Debye_mean_of_the_sound_speeds_in_km/s": 2.53, "highest_sound_speed_in_any_direction_in_km/s": 4.46, "lowest_sound_speed_in_any_direction_in_km/s": 2.01, "acoustic_impedance_of_a_polycrystal_in_MRayl": 39.7, "Debye_temperature_from_the_elastic_constants_in_K": 273, "least_lattice_thermal_conductivity_at_300_K_by_Cahill's_model_in_W/(m_K)": 0.6, "lattice_thermal_conductivity_at_300_K_by_Slack's_formula_in_W/(m_K)": null}, "structure": {"cell": {"a": 4.422, "c": 7.412}, "sites": [["Y", "2a", 0, 0, 0], ["Au", "2b", "1/3", "2/3", 0.2164], ["Ge", "2b", "1/3", "2/3", 0.7918]], "relaxed_in": "r²SCAN", "starting_structure": "a measured one from the Crystallography Open Database"}, "notes_on_the_results": {"notes": ["Sound, from the elastic constants by VASP's r²SCAN: in a polycrystal 4.19 km/s lengthwise and 2.28 in shear, from a bulk modulus of 101 GPa, a shear modulus of 49.2 GPa and a density of 9.48 g/cm³. Its acoustic impedance is 39.7 MRayl.", "The three waves' speeds in km/s are 4.46, 2.49 and 2.24 along a; 3.46, 2.49 and 2.49 along c. Over all directions they range from 2.01 to 4.46.", "Debye temperature: 273 K, from a mean speed of 2.53 km/s, which is over the single crystal's directions and weights the slowest waves most.", "Cahill's model gives 0.60 W/(m K) at 300 K for the conductivity that its lattice would have as a glass, which is roughly the least that it could have.", "In r²SCAN it is a metal, whose electrons carry and scatter heat, so Slack's estimate is left out."]}, "run_times": {"this_calculation": ["The learned potential PET-OMat, finite-difference Hessian to precondition DFT's relaxation, 4 runs (6 atoms): 9 to 10 s each on 4 vCPUs (Intel Xeon), summing to 37 s.", "VASP, r²SCAN relaxation in a fixed cell for the elastic constants, 2 runs (6 atoms, 2,025 k-points): 5.2 min (2 steps) and 5.8 min (3 steps) on 16 vCPUs (AMD EPYC).", "VASP, r²SCAN relaxation in a fixed cell for the elastic constants, 2 runs (6 atoms, 2,025 k-points, 3 steps): 21 to 27 min each on 32 vCPUs (AMD EPYC).", "Together these used 29 vCPU-hours."]}}